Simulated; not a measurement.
{"formula": "La2Zn4GaAl3", "space_group": "P-4m2", "property": "plasma frequency and Fermi velocity", "method": {"name": "r²SCAN", "program": "The DFT code and BoltzTraP2 26.3.1", "known_error": "In our tests on 28 metals, its plasma frequencies missed the measured ones by 13% in the median and were mostly too high, most of all in the magnets Fe and FeSn, at 1.7 and 2.6 times the measured."}, "notes": ["BoltzTraP2 interpolated the bands from 660 irreducible k-points. The sums over the Fermi surface are at 300 K, without spin–orbit coupling. The plasma frequency is Drude's, unscreened. All electrons are taken to have one mean free path λ, which isn't calculated. Correlations that make electrons heavier are left out."], "structure": {"cell": {"a": 4.312, "c": 10.654}, "sites": [["La", "2g", 0, 0.5, 0.2488], ["Zn", "1a", 0, 0, 0], ["Zn", "1b", 0.5, 0.5, 0], ["Zn", "2g", 0, 0.5, 0.6348], ["Ga", "1c", 0.5, 0.5, 0.5], ["Al", "1d", 0, 0, 0.5], ["Al", "2g", 0, 0.5, 0.8704]], "relaxed_in": "r²SCAN", "starting_structure": "a calculated one from the Alexandria database"}, "values": {"plasma_frequency_eV": 4.7, "rms_fermi_velocity_1e5_m_per_s": 7.51, "resistivity_times_mean_free_path_1e-16_ohm_m2": 17.5, "lowest_plasma_frequency_eV": 3.94, "highest_plasma_frequency_eV": 5.04, "resistivity_times_mean_free_path_along_best_axis_1e-16_ohm_m2": 15.8, "resistivity_times_mean_free_path_along_worst_axis_1e-16_ohm_m2": 22.3}, "ground_state": {"method": "r²SCAN", "program": "dft", "energy_above_hull_meV_per_atom": 37, "magnetic_order": "none"}, "notes_on_the_results": {"notes": ["The plasma frequency is 5.04 eV in the ab plane and 3.94 along c, with a root mean square of 4.70. On their own k-mesh, these sums have 0.30 states per eV and atom at the Fermi level.", "The resistivity times λ is 15.8 × 10⁻¹⁶ Ω m² in the ab plane and 22.3 along c, with a harmonic mean of 17.5."]}, "run_times": {"this_property": ["r²SCAN single point with band energies (10 atoms, 256 k-points, bands at 50 k-points): 23 s on 4 vCPUs (AMD EPYC).", "r²SCAN single point with band energies, 6 runs (10 atoms, 256 k-points): from 13 s (bands at 115 k-points) to 25 s (bands at 660 k-points) on 16 vCPUs (AMD EPYC), summing to 1.9 min.", "BoltzTraP2, band interpolation and Boltzmann transport, 4 runs (10 atoms, 4 bands): from 7 s (50 irreducible k-points) to 11 s (660 irreducible k-points) on 4 vCPUs (AMD EPYC), summing to 36 s.", "Together these used 34 vCPU-minutes."]}}